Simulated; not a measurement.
{"formula": "La2MgFeC", "space_group": "P4/mmm", "property": "Bader charges", "method": {"name": "r²SCAN, with Bader's analysis of the density", "program": "our DFT code", "known_error": "In our tests on over 100 crystals, our DFT code's and VASP's mean charges of an element differed by 0.01 e in the median, and by about 0.3 e at most, in perchlorates, where our DFT code's match a calculation with all the electrons."}, "notes": ["A Bader charge is not an oxidation state: in a salt it's usually smaller, and in an alloy it also counts how the atoms share the space.", "Our own script averages the atoms' charges, and gives any maximum of the density on a bond between two like atoms of a non-metal or metalloid to those atoms.", "Electrons between the atoms, as in an electride, count as an atom's unless the density has a maximum there.", "The remaining notes are on the crystal's structure and ground state.", "r²SCAN puts the magnetic metals Cr, Fe and Co too low in energy beside many of their compounds, so one that has been made can seem unstable, most of all where that element is among its competing phases.", "r²SCAN can give a metal moments that are too large, or that the real one lacks, and can choose the wrong order."], "structure": {"cell": {"a": 5.47, "c": 3.799}, "sites": [["La", "2e", 0, 0.5, 0.5], ["Mg", "1a", 0, 0, 0], ["Fe", "1c", 0.5, 0.5, 0], ["C", "1d", 0.5, 0.5, 0.5]], "relaxed_in": "r²SCAN", "starting_structure": "a calculated one from the Alexandria database"}, "values": {"mean_charges_e": {"La": 1.09, "Mg": -0.36, "Fe": -0.14, "C": -1.68}, "mean_basin_volumes_Å3": {"La": 26.4, "Mg": 25.1, "Fe": 20.4, "C": 15.3}}, "ground_state": {"method": "r²SCAN", "program": "our DFT code", "energy_above_hull_meV_per_atom": 92, "magnetic_order": "antiferromagnetic"}, "run_times": {"this_property": ["Our DFT code, r²SCAN single point with Bader charges (10 atoms, 392 k-points, spin-polarised): 11 s on 16 vCPUs (AMD EPYC)."]}}